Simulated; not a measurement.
{"formula": "Ca2BiMnO6", "space_group": "Cmc2_1", "property": "Bader charges", "method": {"name": "r²SCAN+U (U = 1.7 eV on Mn), with Bader's analysis of the density", "program": "our DFT code", "known_error": "In our tests on over 100 crystals, our DFT code's and VASP's mean charges of an element differed by 0.01 e in the median, and by about 0.3 e at most, in perchlorates, where our DFT code's match a calculation with all the electrons."}, "notes": ["Sites are numbered by element in the order of the structure's list, and are given only where an element's atoms differ by 0.05 e or more.", "A Bader charge is not an oxidation state: in a salt it's usually smaller, and in an alloy it also counts how the atoms share the space.", "Our own script averages the atoms' charges, and gives any maximum of the density on a bond between two like atoms of a non-metal or metalloid to those atoms.", "The values leave out spin–orbit coupling.", "The remaining notes are on the crystal's structure and ground state.", "In our tests on oxides, the gap in r²SCAN with a U missed measured ones by 0.5 eV on average, and was about as often too wide as too narrow.", "r²SCAN+U can choose the wrong magnetic order, or give one to a crystal that really has none."], "values": {"mean_charges_e": {"Ca": 1.62, "Bi": 1.9, "Mn": 1.95, "O": -1.18}, "charges_of_unlike_sites_e": {"O1": -1.12, "O2": -1.12, "O3": -1.32, "O4": -1.1}, "mean_basin_volumes_Å3": {"Ca": 12.0, "Bi": 20.1, "Mn": 8.0, "O": 15.5}}, "structure": {"cell": {"a": 8.851, "b": 11.848, "c": 5.533}, "sites": [["Ca", "8b", 0.196, 0.1057, 0], ["Bi", "4a", 0, 0.4088, 0.0123], ["Mn", "4a", 0, 0.1835, 0.4508], ["O", "4a", 0, 0.0531, 0.319], ["O", "4a", 0, 0.183, 0.7558], ["O", "8b", 0.1523, 0.4967, 0.7515], ["O", "8b", 0.1551, 0.2453, 0.3307]], "relaxed_in": "r²SCAN+U (U = 1.7 eV on Mn)", "starting_structure": "a calculated one from the Open Quantum Materials Database"}, "ground_state": {"method": "r²SCAN+U", "program": "our DFT code", "energy_above_hull_meV_per_atom": 44, "magnetic_order": "ferromagnetic"}, "run_times": {"this_property": ["Our DFT code, r²SCAN+U single point with Bader charges (20 atoms, 256 k-points, spin-polarised): 82 s on 16 vCPUs (AMD EPYC)."]}}